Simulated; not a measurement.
{"formula": "NiGe2", "space_group": "Cmce", "property": "lattice thermal conductivity", "of": {"temperature_K": 600}, "method": {"name": "the phonons' Boltzmann equation with three-phonon, four-phonon and isotope scattering but none by electrons, and wave-like tunnelling between branches, on forces from r²SCAN", "program": "The DFT code, phono3py 4.13 and FourPhonon 1.3, with our own scripts for the force constants", "known_error": "In our tests near 300 K, some in PBEsol, crystals that were too anharmonic for this method or had imaginary modes came out at 0.3 to 4 times the measured value."}, "notes": ["In r²SCAN the crystal has no gap, or one of under 0.1 eV. Heat that electrons carry, which is most of a good metal's, is left out, and so is their scattering of phonons. In our test, InAs, InSb and black phosphorus, whose calculated gaps are under 0.1 eV, came within 13% of their measured conductivities. Cu, TiC and θ-TaN came within 15% of the lattice's part in published calculations that have that scattering, but W was 4 times as high. Al was about 2 to 3.5 times as high as published even without it. TiN, HfN, TaC and NbC, which were checked for their high values, were 4 to 9 times as high as published lattice parts.", "The supercells' electrons are smeared by 0.2 eV, which weakens any anomaly that comes from the Fermi surface.", "Wavevectors q are in the reciprocal axes of the conventional cell.", "The remaining notes are on the crystal's structure and ground state.", "A real form can lie above another if it is made at high pressure or temperature. DFT can also misrank two forms, as r²SCAN puts rutile above anatase, and hcp Co above bcc."], "caution": "Some of these results are doubtful; see the notes after them.", "structure": {"cell": {"a": 10.806, "b": 5.74, "c": 5.731}, "sites": [["Ni", "8d", 0.1156, 0, 0], ["Ge", "8e", 0.25, 0.2445, 0.25], ["Ge", "8f", 0, 0.1546, 0.3434]], "relaxed_in": "r²SCAN", "starting_structure": "a calculated one from the Materials Project"}, "values": {"conductivity_W_per_m_K": null}, "ground_state": {"method": "r²SCAN", "program": "dft", "energy_above_hull_meV_per_atom": 89, "magnetic_order": "none"}, "notes_on_the_results": {"notes": ["The conductivity isn't settled, since in displacements as large as thermal motion's at 600 K the cubic forces are 30.1% of the harmonic ones, and we trust force constants of the lattice at rest only up to 30%. Its phonons' widths are on average 5.7% of their frequencies. The fitted force constants give no imaginary phonon.", "The solution itself came to 1.80 W/(m K), as a mean over directions. That and the figures below may be far off, and count as no values. In our tests, crystals that were too anharmonic mostly came out at 0.4 to 0.9 times their measured conductivities, but CuI at 4 times. The force constants were fitted to the forces in 118 randomly displaced supercells, without the long-range forces of Born charges, which need a gap.", "By direction, the solution came to 1.66 W/(m K) along a, 1.78 along b and 1.97 along c.", "The heat capacity is 2.76 MJ/(m³ K). In displacements as large as classical thermal motion's, the cubic forces are 30% of the harmonic ones. The strongest bonds set that figure, which says little of a loosely held atom. Over all the modes, most of which carry little heat, the phonons' widths are on average 5.7% of their frequencies. Four-phonon collisions make 13% of the scattering of those that carry the heat.", "Half of the heat is carried by phonons below 58 cm⁻¹, and nine tenths below 147, in a spectrum that reaches 259. Half is carried by free paths of over 8.9 nm, in modes that hold 0.84% of the heat capacity. Half is carried by phonons that are faster than 2.5 km/s, and half by those that live longer than 2.6 ps. These medians follow whichever modes still carry the heat, so more scattering can raise them.", "By frequency, 33% of the heat is carried below 40 cm⁻¹, and from there, in steps of 20 cm⁻¹, the shares are 18, 17, 10, 7, 4, 5 and 3%, with 4% above 180. By branch, counted from the lowest at each wavevector, the first 6 carry 16, 25, 30, 4, 3 and 1%, and the other 30 together 21%.", "These are the 8 modes with the largest shares of the heat on this mesh of 810 wavevectors, each with its number of equivalent wavevectors, its frequency, speed and lifetime, and their joint share: branch 3 at q = (1/5, 0, 0), ×2, 32 cm⁻¹, 5.0 km/s, 25 ps, 4.5%; branch 3 at q = (0, 0, 1/9), ×2, 35 cm⁻¹, 5.3 km/s, 18 ps, 3.8%; branch 3 at q = (0, 1/9, 0), ×2, 35 cm⁻¹, 5.3 km/s, 16 ps, 3.3%; branch 3 at q = (0, 1/9, 1/9), ×4, 47 cm⁻¹, 5.0 km/s, 6.7 ps, 2.1%; branch 2 at q = (1/5, 0, 1/9), ×4, 27 cm⁻¹, 2.9 km/s, 20 ps, 2.1%; branch 2 at q = (1/5, 1/9, 1/9), ×8, 31 cm⁻¹, 2.8 km/s, 11 ps, 1.9%; branch 2 at q = (1/5, 1/9, 0), ×4, 26 cm⁻¹, 2.9 km/s, 19 ps, 1.9%; branch 2 at q = (0, 1/9, 1/9), ×4, 28 cm⁻¹, 2.9 km/s, 16 ps, 1.8%. The modes nearest Γ also stand for the longer waves that the mesh misses, so their shares, and those of the lowest frequencies, depend on the mesh.", "It would be 13% higher without four-phonon scattering, 1% higher with one isotope of each element, and the same by relaxation times, which treat every collision as resisting the flow. Tunnelling between modes gives 20% of it, or 0.36 W/(m K), which is left out of the shares of the heat above. Tunnelling isn't calculated again for any figure in grains, with one isotope or without four-phonon scattering. Our own correction for the longest sound waves, which phono3py's mesh samples poorly, gives 11% of the conductivity. In grains of 100 nm, whose walls scatter every phonon, it is 1.55 W/(m K), or 86% as much.", "At 600 K its phonons are strongly damped. Heat then also shifts their frequencies, which is left out, and can change the value by a third or more.", "A separate calculation of its harmonic spectrum, by frozen waves, found no imaginary mode at its own wavevectors.", "The remaining notes are on the crystal's structure and ground state.", "Another structure of this formula, one built by analogy with a form of NiSi₂, in space group Fm-3m, lies 26 meV per atom below the crystal."]}, "run_times": {"this_property": ["Drawing of randomly displaced supercells: 1 s on 4 vCPUs (AMD EPYC).", "r²SCAN single point, 122 runs: from 14 s (36 atoms, 3×3×3 k-mesh) to 1.7 min (60 atoms, 48 k-points) on 16 vCPUs, summing to 79 min.", "phono3py and FourPhonon, phonon Boltzmann transport with three-phonon scattering and randomly sampled four-phonon processes, after a fit of force constants to given forces (12 atoms, 810 three-phonon q-points): 4.1 min on 16 vCPUs (AMD EPYC).", "Together these used 22 vCPU-hours."]}}